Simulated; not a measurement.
{"formula": "NbNiRhIr", "space_group": "Pmmm", "property": "electric field gradients and quadrupole couplings", "method": {"name": "r²SCAN", "program": "our DFT code", "known_error": "These runs use our DFT code's usual PAW data, as the ground state did."}, "notes": ["The gradients are for atoms at rest. Vzz is the tensor's principal value of largest size. A coupling is the size of eQVzz/h, for the isotope's tabulated quadrupole moment Q (Stone, IAEA, INDC(NDS)-0833, 2021).", "Spin–orbit coupling is left out, which can move the gradients at and beside Ir. In our tests it moved some heavy elements' by next to nothing, and Bi's in Bi₂Se₃ by over half.", "The gradients are those of the magnetic state, whose order, uneven filling of the orbitals or slight distortion can give a site a gradient or an asymmetry that the structure's symmetry forbids. Where it makes a site's atoms differ, the largest is given. An NQR line leaves out the hyperfine field of that order, which would split it.", "The remaining notes are on the crystal's structure and ground state.", "r²SCAN can give a metal moments that are too large, or that the real one lacks, and can choose the wrong order."], "caution": "Some of these results are doubtful; see the notes after them.", "values": {"sites": {"Nb": {"Vzz_1e21_V_per_m2": 2.2, "asymmetry": 0.73, "isotope": "93Nb", "quadrupole_coupling_size_MHz": 17.0, "highest_NQR_line_MHz": 2.71}, "Ni": {"Vzz_1e21_V_per_m2": -0.48, "asymmetry": 0.62, "isotope": "61Ni", "quadrupole_coupling_size_MHz": 1.87, "highest_NQR_line_MHz": 0.995}, "Rh": {"Vzz_1e21_V_per_m2": 5.74, "asymmetry": 0.33}, "Ir": {"Vzz_1e21_V_per_m2": 11.5, "asymmetry": 0.54, "Vzz_axis": "along a", "isotope": "191Ir", "quadrupole_coupling_size_MHz": 227, "highest_NQR_line_MHz": 119}}}, "structure": {"cell": {"a": 3.7, "b": 3.881, "c": 3.876}, "sites": [["Nb", "1a", 0, 0, 0], ["Ni", "1g", 0, 0.5, 0.5], ["Rh", "1f", 0.5, 0.5, 0], ["Ir", "1d", 0.5, 0, 0.5]], "relaxed_in": "r²SCAN", "starting_structure": "a calculated one from the Alexandria database"}, "ground_state": {"method": "r²SCAN", "program": "our DFT code", "energy_above_hull_meV_per_atom": 27, "magnetic_order": "ferromagnetic"}, "notes_on_the_results": {"notes": ["By Löwdin's projections in our DFT code, Ir's d orbitals hold 7.98 electrons, and dxy + dx²−y² − (dxz + dyz)/2 − dz² is −0.02, with z along the axis of Vzz. These counts move charge from anions to cations, so they compare only between sites with like neighbours, and to about 0.03 electron. A positive imbalance makes Vzz more positive, but uneven p orbitals, which aren't counted, often outweigh it.", "The gradient at Ir is less sure than the known error says.", "The gradient at Ni is less sure than the known error says. In our repeats of gradients over 0.3 × 10²¹ V/m² that passed our other checks, our DFT code's and VASP's sizes differed by over a quarter at 17 of 48 sites of Ni, against 4% of the sites of most other elements.", "At Nb, Ni and Rh, a coarser mesh of k-points may change the gradient by up to a quarter, or by 0.04 × 10²¹ V/m² where it is small."]}, "run_times": {"this_property": ["Our DFT code, r²SCAN single point with electric field gradients (4 atoms, 18,216 k-points, spin-polarised): 74 s on 16 vCPUs (Intel Xeon).", "Our DFT code, r²SCAN single point with electric field gradients on a coarser k-mesh as a check (4 atoms, 6,750 k-points, spin-polarised): 59 s on 16 vCPUs (Intel Xeon).", "Our DFT code, r²SCAN single point (4 atoms, 4,050 k-points, spin-polarised): 49 s on 16 vCPUs (AMD EPYC).", "Together these used 49 vCPU-minutes."]}}